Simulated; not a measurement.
{"formula": "Rb2PbHg2Se4", "space_group": "C2/m", "property": "Bader charges", "method": {"name": "r²SCAN+rVV10, with Bader's analysis of the density", "program": "our DFT code", "known_error": "In our tests on over 100 crystals, our DFT code's and VASP's mean charges of an element differed by 0.01 e in the median, and by about 0.3 e at most, in perchlorates, where our DFT code's match a calculation with all the electrons."}, "notes": ["Sites are numbered by element in the order of the structure's list, and are given only where an element's atoms differ by 0.05 e or more.", "A Bader charge is not an oxidation state: in a salt it's usually smaller, and in an alloy it also counts how the atoms share the space.", "Our own script averages the atoms' charges, and gives any maximum of the density on a bond between two like atoms of a non-metal or metalloid to those atoms.", "The values leave out spin–orbit coupling.", "The remaining notes are on the crystal's structure and ground state.", "Without spin–orbit coupling, a narrow gap in r²SCAN+rVV10 of a compound of Sb, Te, Hg or Tl can be too wide as well as too narrow."], "values": {"mean_charges_e": {"Rb": 0.81, "Pb": 0.96, "Hg": 0.34, "Se": -0.81}, "charges_of_unlike_sites_e": {"Se1": -0.75, "Se2": -0.88}, "mean_basin_volumes_Å3": {"Rb": 28.8, "Pb": 25.0, "Hg": 24.8, "Se": 35.8}}, "structure": {"cell": {"a": 16.509, "b": 4.389, "c": 8.088, "beta": 109.53}, "sites": [["Rb", "4i", 0.1278, 0, 0.555], ["Pb", "2a", 0, 0, 0], ["Hg", "4i", 0.3352, 0, 0.0121], ["Se", "4i", 0.2073, 0, 0.1939], ["Se", "4i", 0.4837, 0, 0.2556]], "relaxed_in": "r²SCAN+rVV10", "starting_structure": "a calculated one from the Alexandria database"}, "ground_state": {"method": "r²SCAN+rVV10", "program": "our DFT code", "energy_above_hull_meV_per_atom": 16, "magnetic_order": "none"}, "run_times": {"this_property": ["Our DFT code, r²SCAN+rVV10 single point with Bader charges (9 atoms, 160 k-points): 6 s on 16 vCPUs (AMD EPYC)."]}}